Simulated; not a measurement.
{"formula": "Ag5Au5Al2", "space_group": "C2/m", "property": "relaxed structure and formation energy", "method": {"name": "r²SCAN", "program": "dft", "known_error": "On alloys and other crystals with few anions or none in our tests, it missed measured formation enthalpies by 0.05 eV per atom and volumes by 1.5% on average. Its competing phases and elements may have used any of our builds. Put on one zero, their energies agreed within 0.13 meV per atom in nine of ten, but about one magnetic run in fifty ended in another state."}, "notes": ["A learned potential took the relaxation's first steps, and DFT finished it. No distortion of lower symmetry was looked for, except any that an order of spins or orbitals brings, so the crystal may be unstable against one.", "The values with spin–orbit coupling rest on a further run, with no atom moved. All the others leave it out.", "The hull is built from a list of measured and predicted phases of these elements, in the same method. Most of those were relaxed by a learned potential and then loosely by DFT, which in a few left the potential's cell as it was.", "In our tests the cohesive energies of 22 transition metals missed by 0.4 eV per atom on average, and a compound carries its elements' errors in proportion.", "The states at the Fermi level are averaged over about 0.1 eV.", "A label such as Ag1 counts that element's sites, in the structure's order.", "The formation energy is relative to fcc Ag, fcc Au and fcc Al.", "Our list of phases has no other structure of this formula, so none was compared."], "structure": {"cell": {"a": 13.337, "b": 4.476, "c": 8.174, "beta": 122.76}, "sites": [["Ag", "2a", 0, 0, 0], ["Ag", "4i", 0.0891, 0, 0.7561], ["Ag", "4i", 0.1761, 0, 0.5003], ["Au", "2d", 0, 0.5, 0.5], ["Au", "4i", 0.2543, 0, 0.2084], ["Au", "4i", 0.4293, 0, 0.759], ["Al", "4i", 0.3404, 0, 0.981]], "relaxed_in": "r²SCAN", "before_relaxation": {"source": "a calculated one from the Alexandria database", "space_group": "C2/m", "cell": {"a": 13.234, "b": 4.457, "c": 8.368, "beta": 121.29}, "sites": [["Ag", "2a", 0, 0, 0], ["Ag", "4i", 0.0905, 0, 0.7585], ["Ag", "4i", 0.1734, 0, 0.4988], ["Au", "2d", 0, 0.5, 0.5], ["Au", "4i", 0.253, 0, 0.211], ["Au", "4i", 0.4271, 0, 0.759], ["Al", "4i", 0.3416, 0, 0.9867]]}}, "values": {"formation_energy_eV_per_atom": -0.154, "energy_above_hull_meV_per_atom": 36, "cohesive_energy_eV_per_atom": 3.37, "band_gap_eV": 0.0, "states_at_fermi_level_per_eV_per_atom": 0.27, "unenhanced_sommerfeld_coefficient_mJ_per_K2_per_mol_of_atoms": 0.63, "density_g_per_cm3": 12.77, "volume_Å3_per_atom": 17.1, "magnetic_order": "none", "formation_energy_with_spin_orbit_eV_per_atom": -0.161, "band_gap_with_spin_orbit_eV": 0.0, "states_at_fermi_level_with_spin_orbit_per_eV_per_atom": 0.27, "dimensions_of_bonding": 3, "is_polar": false, "nearest_neighbours_Å": {"Au–Al": 2.62, "Au–Au": 2.74, "Ag–Au": 2.79, "Ag–Al": 2.82}, "neighbours": {"Ag1": "6 Au (4 at 2.79 and 2 at 2.85 Å), 2 Ag at 2.82 Å and 4 Al at 3.03 Å", "Ag2": "3 Al (1 at 2.82 and 2 at 2.89 Å), 3 Ag (1 at 2.82, 1 at 2.89 and 1 at 2.98 Å) and 7 Au at 2.85 to 3.12 Å", "Ag3": "8 Au at 2.85 to 3.24 Å, 4 Ag (1 at 2.89 and 3 at 2.98 Å) and 1 Al at 3.31 Å", "Au1": "4 Au (2 at 2.74 and 2 at 2.82 Å) and 8 Ag (4 at 2.85 and 4 at 3.24 Å)", "Au2": "3 Al (2 at 2.62 and 1 at 2.66 Å), 1 Au at 2.82 Å and 7 Ag at 2.85 to 3.12 Å", "Au3": "2 Al at 2.62 and 2.65 Å, 1 Au at 2.74 Å and 7 Ag at 2.79 to 3.10 Å", "Al": "5 Au (3 at 2.62, 1 at 2.65 and 1 at 2.66 Å) and 6 Ag at 2.82 to 3.31 Å"}, "shortest_distances_of_other_pairs_Å": {"Al–Al": 3.42}, "lowest_mixture_of_other_formulas": [{"formula": "Ag3Au", "space_group": "Pm-3m", "share_of_atoms": 0.556, "formation_energy_eV_per_atom": -0.059, "structure_is_from": "the Materials Project"}, {"formula": "Au7Al4", "space_group": "P2_1/m", "share_of_atoms": 0.428, "formation_energy_eV_per_atom": -0.349, "structure_is_from": "our own calculations"}, {"formula": "AuAl2", "space_group": "Fm-3m", "share_of_atoms": 0.017, "formation_energy_eV_per_atom": -0.483, "structure_is_from": "the Materials Project"}], "energy_above_that_mixture_meV_per_atom": 36}, "notes_on_the_results": {"notes": ["No lower state came from starting with parallel spins."]}, "run_times": {"relaxation_and_ground_state": ["The learned potential PET-MAD, first guess at the structure, which DFT may not use (12 atoms): 10 s on 4 vCPUs (AMD EPYC).", "r²SCAN single point, 2 runs (12 atoms): 15 s (48 k-points, spin-polarised) and 20 s (192 k-points, light settings) on 4 vCPUs (AMD EPYC).", "r²SCAN single point, 3 runs (12 atoms): from 10 s (192 k-points, spin-polarised, light settings) to 14 s (450 k-points) on 16 vCPUs (AMD EPYC), summing to 37 s.", "r²SCAN relaxation, 2 runs (12 atoms): 14 s (200 k-points, 7 steps) and 33 s (450 k-points, 9 steps) on 16 vCPUs (AMD EPYC).", "r²SCAN single point with band energies (12 atoms, 225 k-points, bands at 324 k-points): 18 s on 16 vCPUs (AMD EPYC).", "r²SCAN single point with density of states (12 atoms, 108 k-points, 864-point k-mesh for the density of states): 11 s on 16 vCPUs (AMD EPYC).", "r²SCAN+SOC single point with density of states (12 atoms, 108 k-points, 864-point k-mesh for the density of states): 58 s on 16 vCPUs (AMD EPYC).", "Together these used 49 vCPU-minutes."]}}